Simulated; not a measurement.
{"reaction": "CuEt → Cu + Et", "what": "Loss of Et from ethylcopper as a radical, in the gas", "ligands": {"Et": "ethyl"}, "about": "Each species is calculated as one uncharged molecule in vacuum, in its lowest form found, whatever its form in a real solid, liquid or vapour. Molecules are chosen to fill series, and some have never been made.", "series": ["Loss of Et from MEt as a radical, in the gas", "Loss of X from CuX as a radical, in the gas"], "method": {"program": "The DFT code, in Gaussian basis sets, with all electrons and scalar relativity (X2C).", "structures": "Shapes, conformers and spins were searched with the learned potential OrbMol-v2. The lowest few of each spin were then relaxed in PBE0-D3(BJ), which also gave the harmonic vibrations. That used x2c-TZVPPall on C and H, and the energies' basis on other atoms.", "energies": "Single points on those structures, each with a search for lower electronic states, in x2c-TZVPPall (quadruple zeta from K on) with added diffuse functions, and with no counterpoise correction. Open shells are unrestricted, and so is a singlet where that lowers it. Each species has the spin that is lowest in ωB97M-V, which is the main method. ωB97M(2) is a double hybrid. Its second-order term can fail badly for a partly filled d shell, above all in the first row.", "CCSD(T)": "On restricted Hartree–Fock orbitals, in x2c-TZVPPall, plus MP2's change on going to x2c-QZVPPall with added diffuse functions. Hf to Hg instead have cc-pwCVTZ-PP and cc-pwCVQZ-PP, with core potentials. The valence is correlated, with any shells just under it, and the rest is frozen. It isn't extrapolated to a complete basis. Where CCSD(T)'s reference wasn't Hartree–Fock's lowest determinant, both runs of MP2 kept that reference, by maximum overlap. ", "thermal_terms": "An ideal gas at 1 bar, of rigid rotors with PBE0-D3(BJ)'s unscaled harmonic vibrations. The entropy of modes under about 100 cm⁻¹ is damped by Grimme's formula. Only one conformer counts, so entropies and free energies of floppy molecules are rough. All the methods share these terms, and the spin–orbit shift.", "charges_and_bond_orders": "Intrinsic charges and spin populations come from the DFT code's own form of intrinsic atomic orbitals, and bond orders are Wiberg–Mayer indices in similar orbitals.", "spin_orbit_coupling": "Only degenerate radicals' first-order lowering is counted, from their PBE0 orbitals, or for a free atom from the DFT code's built-in PBE atom."}, "check_against_measurements": "On 30 measured transition metals' bond enthalpies (nearly all to F, Cl or methyl, and none of them to Zr or Hf), ωB97M-V is off by a mean of 18 kJ/mol (4.8%), and passes the marks that were set beforehand. Its changes between like molecules are 23% off, and 47 of the 49 clear ones have the right sign. The other methods' mean errors are PBE0-D3(BJ) 3.7%, r²SCAN-D4 6.2%, ωB97M(2) 5.3%, CCSD(T) 3.8% on 25. CCSD(T)'s leaves out 1 case with a free Cu atom or opposed spins, withheld by a rule made after this check showed that such values can be far off.", "check_of_the_search": "Of 139 random reactions that were searched again, with 2.5 times the effort and other random starts, 0 of 263 species and 2 of 32 saddles came out over 4 kJ/mol lower. The largest fall in a barrier was 41 kJ/mol (13%). The reaction enthalpies moved by a mean of 0.1 kJ/mol (0.04%). That leaves out 1 whose repeat hadn't ended.", "doubts": ["Some of these results are doubtful; see the notes after them."], "products_less_reactants": {"enthalpy_at_298_K_kJ_per_mol": {"ωB97M-V": 217.6, "PBE0-D3(BJ)": 203.9, "r²SCAN-D4": 220.3, "ωB97M(2)": 227.8, "CCSD(T)": 230.1}, "agreement": "The 5 values agree on its sign. They span 26 kJ/mol, or 12% of ωB97M-V's.", "its_parts_kJ_per_mol": {"ωB97M-V electronic energy": 224.7, "spin–orbit shift": 0.0, "PBE0-D3(BJ) zero-point energy": -12.1, "heating to 298 K": 5.0}, "PBE0-D3(BJ)_entropy_at_298_K_J_per_mol_K": 134, "ωB97M-V_Gibbs_energy_at_1_bar_kJ_per_mol": {"298 K": 178, "500 K": 151, "700 K": 124}, "D3(BJ)_dispersion's_part_of_PBE0's_value_kJ_per_mol": 5.0}, "the_broken_bond_in_PBE0-D3(BJ)": {"ligand": "Et", "distances_Å": {"Cu–C": 1.891}, "bond_order": 0.92, "relaxed_force_constant_N_per_m": 203, "ligand's_intrinsic_charge_e": -0.29, "ligand's_Bader_charge_e": -0.21, "electronic_energy_to_part_the_unrelaxed_fragments_kJ_per_mol": 239, "their_relaxation_afterwards_kJ_per_mol": {"the rest": 0, "the ligand": -28}}, "ceilings_on_the_rate": {"method": "A rough ceiling, as no path was searched: the equilibrium constant, times the rate at which the two products would rejoin if every collision of hard spheres 5 Å across did so, and at most kT/h. A barrier to rejoining, a change of spin or the need to line up makes the real rate lower, perhaps by powers of ten. It's the forward rate alone, in the high-pressure limit, so a small molecule at a reactor's pressure can be far slower, and a surface far faster. The rates aren't checked against measurements, and an error of 10 kJ/mol changes one 8-fold at 300 °C. The methods share their entropies, whose error can be tenfold too, and isn't in the spread.", "200 °C": {"log10_of_the_rate_per_s": {"ωB97M-V": -7.1, "PBE0-D3(BJ)": -5.6, "r²SCAN-D4": -7.4, "ωB97M(2)": -8.2, "CCSD(T)": -8.5}, "spread_across_methods_in_powers_of_ten": 2.9, "in_ωB97M-V": {"set_by": "the products' parting", "ΔH_kJ_per_mol": 219, "log10_of_the_prefactor_of_exp(−ΔH/RT)_per_s": 17.1}}, "300 °C": {"log10_of_the_rate_per_s": {"ωB97M-V": -2.9, "PBE0-D3(BJ)": -1.7, "r²SCAN-D4": -3.2, "ωB97M(2)": -3.9, "CCSD(T)": -4.1}, "spread_across_methods_in_powers_of_ten": 2.4, "in_ωB97M-V": {"set_by": "the products' parting", "ΔH_kJ_per_mol": 219, "log10_of_the_prefactor_of_exp(−ΔH/RT)_per_s": 17.0}}, "400 °C": {"log10_of_the_rate_per_s": {"ωB97M-V": 0.0, "PBE0-D3(BJ)": 1.0, "r²SCAN-D4": -0.2, "ωB97M(2)": -0.8, "CCSD(T)": -1.0}, "spread_across_methods_in_powers_of_ten": 2.0, "in_ωB97M-V": {"set_by": "the products' parting", "ΔH_kJ_per_mol": 219, "log10_of_the_prefactor_of_exp(−ΔH/RT)_per_s": 17.0}}}, "species": [{"species": "CuEt", "name": "ethylcopper", "formula": "C2H5Cu", "spin": "singlet", "spins_tried": ["singlet", "triplet"], "starts_relaxed": {"by the learned potential": 22, "by DFT, until clearly higher": 11}, "in_PBE0-D3(BJ)": {"bonds_to_the_centre": [{"ligand": "Et", "count": 1, "distances_Å": {"Cu–C": 1.891}, "bond_order": 0.92, "relaxed_force_constant_N_per_m": 203, "ligand's_intrinsic_charge_e": -0.29}], "centre's_charge_e": {"intrinsic": 0.29, "Bader": 0.21}, "dipole_moment_D": 1.48, "highest_filled_level_eV": -6.01, "orbital_gap_eV": 4.31, "zero_point_energy_kJ_per_mol": 167.9, "entropy_at_298_K_J_per_mol_K": 288, "strongest_harmonic_infrared_bands_[cm⁻¹,km/mol]": [[616, 34], [1158, 108], [3011, 49], [3087, 20], [3124, 26]], "atoms_Å": "Cu 0.000 0.000 0.000; C -2.582 1.270 -0.178; C -1.889 -0.074 -0.037; H -2.347 1.943 0.648; H -2.305 1.780 -1.102; H -3.672 1.146 -0.193; H -2.133 -0.743 -0.867; H -2.174 -0.579 0.891"}}, {"species": "Cu", "name": "copper atom", "formula": "Cu", "spin": "doublet", "⟨S²⟩_in_ωB97M-V": 0.75, "in_PBE0-D3(BJ)": {"centre's_intrinsic_spin_population": 1.0, "dipole_moment_D": 0.0, "highest_filled_level_eV": -5.53, "orbital_gap_eV": 2.73, "zero_point_energy_kJ_per_mol": 0.0, "entropy_at_298_K_J_per_mol_K": 166, "atoms_Å": "Cu 0.000 0.000 0.000"}}, {"species": "Et", "name": "ethyl radical", "formula": "C2H5", "smiles": "[CH2]C", "spin": "doublet", "⟨S²⟩_in_ωB97M-V": 0.753}], "notes_on_the_results": {"doubts": ["The DFT code warned of Cu in CCSD(T) (reference not lowest), so that method's value is less sure."]}, "run_times": ["search over shapes, conformers and spins, with the learned potential OrbMol-v2, 2 runs (7 to 8 atoms): 14 to 20 s each on 4 vCPUs (AMD EPYC, Intel Xeon).", "PBE0-D3(BJ) relaxations and vibrations, in the DFT code, 3 runs (1 to 8 atoms): 16 to 341 s each on 4 vCPUs (AMD EPYC).", "single points in four functionals, with PBE0's charges and bond orders, in the DFT code, 3 runs (1 to 8 atoms): 19 to 152 s each on 4 vCPUs (AMD EPYC).", "CCSD(T) in a triple-zeta basis, and MP2 in a quadruple-zeta one, in the DFT code (8 atoms): 36 s on 8 vCPUs (AMD EPYC).", "CCSD(T) in a triple-zeta basis, and MP2 in a quadruple-zeta one, in the DFT code, 3 runs (1 to 7 atoms): 8 to 10 s each on 4 vCPUs (AMD EPYC).", "PBE0-D3(BJ) single points of the two unrelaxed fragments, in the DFT code (1 atoms): 5 s on 4 vCPUs (AMD EPYC)."]}